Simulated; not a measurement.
{"property": "formation energy and charge levels of a defect in a 2D semiconductor or insulator", "host": "monolayer MoSe₂ (2H)", "formula": "MoSe2", "defect": "Sn on a site of Mo", "symbol": "Sn_Mo", "series": ["Atoms on a site of Mo, in monolayer MoSe₂, with what is put in changing", "Monolayers with Sn on the site of a cation, with the host changing"], "method": "Plane-wave PAW DFT in our DFT code, on a free-standing monolayer that repeats only in its plane, with no symmetry and no vibrations. r²SCAN+rVV10 made 65 rough relaxations in a cell of 48 sites at one k-point, from different sites, remade bonds, random moves and net spins, and from the lowest neutral shapes among 120 relaxations in the learned potential PET-MAD and in another. r²SCAN+rVV10 relaxed the lowest few at each charge in the main cell of 108 sites at Γ, and HSE06, which has no dispersion here, relaxed the lowest few of those, and each charge's shape at the next. r²SCAN+rVV10 also tried HSE06's lowest. rev-vdW-DF2 relaxed only r²SCAN+rVV10's lowest, or failing that HSE06's. Each of these three functionals has its own lattice, which is held. Forces were brought under 0.025 eV/Å. The charges from −2 to +2 were tried. The screened hybrid is a single point on HSE06's structure. It is r²SCAN with a share of exact exchange that follows the sheet's calculated screening, from 6% at short range to 100% at long range. Spin–orbit coupling is only in the values that name it, which are single points with any moment along the normal. Each listed charge's lowest state in the main cell was tested by our DFT code's search for lower electronic states. A charged cell is corrected to a lone defect by our own form of the dielectric-slab correction (after Komsa and others, Phys. Rev. X 4, 031044), with r²SCAN+rVV10's static polarisabilities and the far atoms' potentials.", "lab_check_and_known_error": "This kind missed its lab check for levels, sites and ionisation energies, and passed it for the type of doping. The levels were measured by tunnelling in Mo and W dichalcogenides on substrates, while these sheets are free, and are themselves uncertain by 0.1 to 0.35 eV. With spin–orbit shifts added, HSE06's one-electron levels missed 21 measured depths by 0.30 eV on average (14% of the gap, against a mark of 10%), mostly by being shallower, and ordered 87% of clearly different pairs rightly. Its charge transition levels missed 12 by 0.29 eV (15%), the screened hybrid's by 0.27 (14%), and both ordered only 55% rightly. HSE06 had the measured type of doping in 24 of 26 cases, and the site, shape or spin in 10 of 14, some of them measured on thicker crystals, and two hosts' ionisation energies missed by 3% on average. Before doubtful measurements were set aside those were 25 of 29, 10 of 15 and, for three hosts, 6%. No formation energy was checked against a measurement. In r²SCAN+rVV10, and mostly in Mo and W dichalcogenides, a cell about twice as large moved formation energies and levels by 0.02 eV on average (under 1% of the mean energy or gap), though a shallow carrier's can move by 0.2. In that functional VASP repeated 49 formation energies to 0.02 eV on average (0.7% of their mean size), and 99 levels to under 0.01 eV (0.3% of the gap). In 59 cases from across this kind, a search with three times the starts found an HSE06 state that was over 0.1 eV lower (4% of a typical gap) at 10 of 195 charges, by up to 0.85 eV, though at none in a Mo or W dichalcogenide.", "definitions": "A defect counts as named while its guests stay near their sites and no other atom leaves its own by most of a bond. Other defects of the same atoms, such as swaps, weren't searched in full. Charge transition levels are thermodynamic, between the lowest shapes and spins found at each charge, and include the weakly screened energy of charging a sheet in vacuum. Of the band gaps, only the screened hybrid's and G₀W₀'s have that energy too, so a level just beyond another method's edge (a negative depth) can be inside a free sheet's gap. The screened hybrid's depths can be a few tenths of an eV too large, as its gap is mostly wider than G₀W₀'s and lacks spin–orbit coupling. A substrate or a dielectric would narrow the gap, and make donors and acceptors shallower. A carrier spreads over the cell if its mean weight on the outer half of the atoms is over 60% of that on all. A charge that is only such a carrier isn't counted, and a method that doesn't hold a charge has no value for its levels. A defect that is positive at mid-gap acts as a donor, and one that is negative as an acceptor, while a neutral one may still be a deep trap. There two charges are given where a level lies within 0.1 eV, and a neutral defect's spread carrier counts as given up. The screening length is 2π times the in-plane polarisability. One-electron levels are Kohn–Sham eigenvalues above that method's valence band, aligned by the far atoms with no charge correction. They're among the ten bands on either side of the last filled one, less those that spread over the cell. Without spin or spin–orbit coupling each holds two electrons. HSE06's solid reservoirs have r²SCAN+rVV10's cells, which are scaled to its own minimum unless they hold layers, chains or molecules. In a limit that is rich in one of the host's elements, the monolayer sets the other's, and no further compound is considered. A method in which the monolayer is unstable against its elements has no such limits. Heights count from the bent sheet, and nearest atoms are in Å from the defect's middle, with z along the normal. Moments are Hirshfeld's. A small v is a vacancy.", "notes": ["Sn_Mo(+1) has another spin within 0.05 eV in HSE06, so its spin is undecided.", "Sn_Mo(0) has another spin within 0.05 eV in HSE06, so its spin is undecided.", "In r²SCAN+rVV10 the level to the charge +2 lies well inside the valence band, and isn't listed.", "In HSE06 the charge -2 is stable over less than 0.15 eV, which is within the method's error."], "host_values": {"lattice_constants_Å": {"HSE06": [3.281], "r²SCAN+rVV10": [3.304], "rev-vdW-DF2": [3.304]}, "bonds_in_HSE06_Å": {"Mo–Se": [2.51]}, "band_gap_eV": {"HSE06": 1.98, "screened hybrid": 2.44, "r²SCAN+rVV10": 1.57, "rev-vdW-DF2": 1.49, "r²SCAN+rVV10 with spin–orbit coupling": 1.46, "G₀W₀ from r²SCAN, on HSE06's structure": 2.18}, "valence_band_from_the_vacuum_eV": {"HSE06": -5.72, "screened hybrid": -5.99, "r²SCAN+rVV10": -5.58, "rev-vdW-DF2": -5.53, "r²SCAN+rVV10 with spin–orbit coupling": -5.48}, "static_screening_length_in_r²SCAN+rVV10_Å": 49.5, "carriers_trapped_by_the_perfect_sheet": {"about": "In the same cells and methods, the sheet with no defect was searched for a pair of holes or of electrons that traps itself, from joined atoms and broken bonds, and in HSE06 for a single carrier, from a few distortions. A positive depth means that they are lower trapped than in the band, and a negative one that the state is metastable. No barrier to trapping was calculated, and none of this was checked against a measurement.", "states": [{"carriers": "an electron", "structure_in_HSE06": "No bond is made or broken. The largest moment is 0.53 μB, on Mo.", "transition": "(0/-1)", "below_the_conduction_band_eV": {"HSE06": -0.29, "screened hybrid": -0.07}}]}, "formation_energy_eV_per_formula_unit": {"HSE06": -2.31, "r²SCAN+rVV10": -2.05, "rev-vdW-DF2": -1.85}}, "formation_energy_when_neutral_eV": {"from α-Sn and bcc Mo": {"HSE06": 4.67, "r²SCAN+rVV10": 4.31, "rev-vdW-DF2": 4.35}, "on the two limits": "They are lower bounds, since a guest's own compounds with the host's elements may form first, which can raise them by several eV.", "Mo-rich, with Sn from α-Sn": {"HSE06": 4.67, "r²SCAN+rVV10": 4.31, "rev-vdW-DF2": 4.35}, "Se-rich, with Sn from α-Sn": {"HSE06": 2.36, "r²SCAN+rVV10": 2.27, "rev-vdW-DF2": 2.5}}, "charge_with_the_Fermi_level_at_mid_gap": {"HSE06": "0 or -1", "screened hybrid": "0", "r²SCAN+rVV10": "0", "rev-vdW-DF2": "0 or -1"}, "charges_stable_within_the_gap": {"HSE06": [1, 0, -1, -2], "screened hybrid": [1, 0, -1, -2]}, "charge_transition_levels": [{"transition": "(+1/0)", "from_the_vacuum_eV": {"HSE06": -5.37, "screened hybrid": -5.38, "r²SCAN+rVV10": -5.41, "rev-vdW-DF2": -5.48, "r²SCAN+rVV10 with spin–orbit coupling": -5.4}, "above_the_valence_band_eV": {"HSE06": 0.35, "screened hybrid": 0.61, "r²SCAN+rVV10": 0.17, "rev-vdW-DF2": 0.05, "r²SCAN+rVV10 with spin–orbit coupling": 0.08}, "below_the_conduction_band_eV": {"HSE06": 1.63, "screened hybrid": 1.83, "r²SCAN+rVV10": 1.4, "rev-vdW-DF2": 1.44, "r²SCAN+rVV10 with spin–orbit coupling": 1.39}}, {"transition": "(0/-1)", "from_the_vacuum_eV": {"HSE06": -4.64, "screened hybrid": -4.63, "r²SCAN+rVV10": -4.68, "rev-vdW-DF2": -4.75, "r²SCAN+rVV10 with spin–orbit coupling": -4.67}, "above_the_valence_band_eV": {"HSE06": 1.08, "screened hybrid": 1.35, "r²SCAN+rVV10": 0.9, "rev-vdW-DF2": 0.78, "r²SCAN+rVV10 with spin–orbit coupling": 0.81}, "below_the_conduction_band_eV": {"HSE06": 0.89, "screened hybrid": 1.08, "r²SCAN+rVV10": 0.67, "rev-vdW-DF2": 0.71, "r²SCAN+rVV10 with spin–orbit coupling": 0.66}}, {"transition": "(-1/-2)", "from_the_vacuum_eV": {"HSE06": -3.85, "screened hybrid": -3.87, "r²SCAN+rVV10": -3.91, "rev-vdW-DF2": -3.96, "r²SCAN+rVV10 with spin–orbit coupling": -3.9}, "above_the_valence_band_eV": {"HSE06": 1.87, "screened hybrid": 2.11, "r²SCAN+rVV10": 1.67, "rev-vdW-DF2": 1.57, "r²SCAN+rVV10 with spin–orbit coupling": 1.58}, "below_the_conduction_band_eV": {"HSE06": 0.11, "screened hybrid": 0.32, "r²SCAN+rVV10": -0.1, "rev-vdW-DF2": -0.08, "r²SCAN+rVV10 with spin–orbit coupling": -0.12}}], "agreement_of_the_methods": "HSE06, r²SCAN+rVV10 and rev-vdW-DF2 agree on the sign of the formation energy from the elements, and span 0.36 eV, or 8% of the largest. HSE06, screened hybrid, r²SCAN+rVV10 and rev-vdW-DF2 agree on its charge at mid-gap, though a level lies close to there. From the vacuum, the 4 functionals' (+1/0) levels span 0.11 eV, or 6% of HSE06's gap. From the vacuum, the 4 functionals' (0/-1) levels span 0.12 eV, or 6% of HSE06's gap. From the vacuum, the 4 functionals' (-1/-2) levels span 0.11 eV, or 6% of HSE06's gap.", "states": [{"charge": 1, "method": "HSE06", "net_spin_μB": 3, "structure": "One Sn lies on a site of Mo, with 6 Se at 2.66 Å and 6 Mo at 3.44 Å.", "largest_moments_μB": ["Mo 0.44", "Mo 0.44", "Mo 0.44", "Mo 0.44", "Mo 0.44", "Mo 0.44", "Sn 0.09"], "Bader_charges_e": ["Sn +1.34"], "one_electron_levels_in_the_gap_eV": {"HSE06": ["1.42: up, empty, 73% on Mo, 27% on Se", "1.76: up, empty, 53% on Se, 36% on Mo, 11% on Sn", "1.84 (×2): up, empty, 59% on Mo, 40% on Se", "1.01 (×3): down, empty, 67% on Mo, 29% on Se", "1.91: down, empty, 55% on Se, 36% on Mo, 9% on Sn"], "r²SCAN+rVV10 with spin–orbit coupling": ["0.49 (×2): empty", "0.54: empty", "1.01: empty", "1.28: empty", "1.38 (×2): empty", "1.41: empty"]}, "charge_correction_eV": 0.71, "nearest_atoms": ["Sn 0.00 0.00 0.00", "Se 1.80 -1.04 1.66", "Se 0.00 2.08 1.66", "Se 0.00 2.08 -1.66", "Se 1.80 -1.04 -1.66", "Se -1.80 -1.04 1.66", "Se -1.80 -1.04 -1.66", "Mo 1.74 -2.96 0.00", "Mo 3.43 -0.03 0.00", "Mo -1.69 2.99 0.00", "Mo 1.69 2.99 0.00", "Mo -3.44 -0.03 0.00", "Mo -1.74 -2.96 0.00"], "next_states_found": [{"higher_by_eV": {"HSE06": 0.02}, "net_spin_μB": 1, "structure": "One Sn lies on a site of Mo, with 6 Se at 2.66 Å and 6 Mo at 3.44 Å. Its moments are opposed (a broken-symmetry state), so this isn't a true gap between multiplets."}]}, {"charge": 0, "method": "HSE06", "net_spin_μB": 2, "structure": "One Sn lies on a site of Mo, with 6 Se at 2.64 (×4) and 2.70 (×2) Å and 6 Mo at 3.38 (×2), 3.42 (×2) and 3.49 (×2) Å.", "largest_moments_μB": ["Mo 0.48", "Mo 0.48", "Mo 0.44", "Mo 0.44", "Mo 0.09", "Mo 0.09", "Sn 0.06"], "Bader_charges_e": ["Sn +1.36"], "one_electron_levels_in_the_gap_eV": {"HSE06": ["0.09: up, filled, 71% on Mo, 28% on Se", "0.33: up, filled, 68% on Mo, 29% on Se", "1.55: up, empty, 70% on Mo, 30% on Se", "1.86: up, empty, 50% on Se, 42% on Mo, 8% on Sn", "1.91: up, empty, 57% on Mo, 41% on Se", "0.33: down, filled, 68% on Mo, 29% on Se", "1.11: down, empty, 70% on Mo, 25% on Se, 5% on Sn", "1.16: down, empty, 65% on Mo, 32% on Se", "1.96: down, empty, 52% on Se, 40% on Mo, 8% on Sn"], "r²SCAN+rVV10 with spin–orbit coupling": ["0.05: filled", "0.28 (×2): filled", "0.59: empty", "0.65: empty", "1.13: empty", "1.38: empty", "1.45 (×2): empty"]}, "nearest_atoms": ["Sn 0.00 0.00 0.00", "Se -0.03 2.04 -1.67", "Se 1.75 -1.04 1.67", "Se 1.76 -1.04 -1.67", "Se -0.03 2.04 1.67", "Se -1.85 -1.07 1.65", "Se -1.85 -1.07 -1.65", "Mo 3.38 0.01 0.00", "Mo 1.70 2.92 0.00", "Mo 1.72 -2.96 0.00", "Mo -1.70 2.97 0.00", "Mo -3.49 -0.07 0.00", "Mo -1.80 -2.98 0.00"], "next_states_found": [{"higher_by_eV": {"HSE06": 0.02}, "net_spin_μB": 0, "structure": "One Sn lies 0.05 Å sideways from a site of Mo, with 6 Se at 2.63 (×4) and 2.70 (×2) Å and 6 Mo at 3.37 (×2), 3.42 (×2) and 3.49 (×2) Å. Its moments are opposed (a broken-symmetry state), so this isn't a true gap between multiplets."}, {"higher_by_eV": {"HSE06": 0.4}, "net_spin_μB": 0, "structure": "One Sn lies on a site of Mo, with 6 Se at 2.61 (×2) and 2.68 (×4) Å and 6 Mo at 3.39 (×2), 3.44 (×2) and 3.46 (×2) Å."}]}, {"charge": -1, "method": "HSE06", "net_spin_μB": 1, "structure": "One Sn lies on a site of Mo, with 6 Se at 2.62 (×2) and 2.66 (×4) Å and 6 Mo at 3.40 (×2), 3.44 (×2) and 3.46 (×2) Å.", "largest_moments_μB": ["Mo 0.50", "Mo 0.50", "Mo -0.29", "Mo -0.28", "Mo 0.25", "Mo 0.23", "Mo 0.10"], "Bader_charges_e": ["Sn +1.38"], "one_electron_levels_in_the_gap_eV": {"HSE06": ["0.12: up, filled, 70% on Mo, 28% on Se", "0.39: up, filled, 70% on Mo, 27% on Se", "0.43: up, filled, 67% on Mo, 31% on Se", "1.70: up, empty, 64% on Mo, 35% on Se", "1.97: up, empty, 47% on Se, 46% on Mo, 7% on Sn", "0.36: down, filled, 67% on Mo, 31% on Se", "0.47: down, filled, 69% on Mo, 27% on Se", "1.28: down, empty, 67% on Mo, 30% on Se"], "r²SCAN+rVV10 with spin–orbit coupling": ["0.08: filled", "0.35 (×2): filled", "0.40 (×2): filled", "0.75: empty", "1.29: empty"]}, "charge_correction_eV": 0.72, "nearest_atoms": ["Sn 0.00 0.00 0.00", "Se 1.75 -1.01 -1.66", "Se 1.75 -1.01 1.66", "Se -1.81 -1.04 1.65", "Se -0.01 2.09 1.65", "Se -0.01 2.09 -1.65", "Se -1.81 -1.04 -1.65", "Mo 1.69 -2.95 0.00", "Mo 3.40 0.01 0.00", "Mo -1.73 -2.97 0.00", "Mo 1.70 2.98 0.00", "Mo -3.46 -0.07 0.00", "Mo -1.67 3.03 0.00"]}, {"charge": -2, "method": "HSE06", "net_spin_μB": 0, "structure": "One Sn lies on a site of Mo, with 6 Se at 2.64 Å and 6 Mo at 3.43 Å.", "Bader_charges_e": ["Sn +1.41"], "one_electron_levels_in_the_gap_eV": {"HSE06": ["0.52: filled, 73% on Mo, 23% on Se", "0.59 (×2): filled, 65% on Mo, 32% on Se"], "r²SCAN+rVV10 with spin–orbit coupling": ["0.48 (×4): filled", "0.56 (×2): filled"]}, "charge_correction_eV": 2.89, "nearest_atoms": ["Sn 0.00 0.00 0.00", "Se 0.00 2.06 -1.65", "Se 0.00 2.06 1.65", "Se 1.79 -1.03 1.65", "Se 1.79 -1.03 -1.65", "Se -1.79 -1.03 1.65", "Se -1.79 -1.03 -1.65", "Mo 1.72 -2.96 0.00", "Mo -1.72 -2.96 0.00", "Mo 1.71 2.98 0.00", "Mo -1.71 2.98 0.00", "Mo 3.43 -0.01 0.00", "Mo -3.43 -0.01 0.00"]}], "run_times": ["r²SCAN+rVV10 single point in our DFT code (48 atoms): 16 s on 4 vCPUs (AMD EPYC).", "r²SCAN+rVV10 rough relaxations of the search, up to eight in turn, in our DFT code, 18 runs (48 atoms): 37 to 946 s each on 4 vCPUs (AMD EPYC).", "relaxations with a learned potential, and not DFT (48 atoms): 3 s on one shared H100.", "relaxations with the learned potential PET-MAD, and not DFT (48 atoms): 75 s on 16 vCPUs (Intel Xeon).", "r²SCAN+rVV10 single point in our DFT code, 6 runs (108 atoms): 37 to 124 s each on 16 vCPUs (AMD EPYC).", "r²SCAN+rVV10 relaxation in our DFT code, 9 runs (108 atoms): 60 to 252 s each on 16 vCPUs (AMD EPYC).", "HSE06 single point in our DFT code (108 atoms): 18 s on one H200.", "HSE06 relaxation in our DFT code, 8 runs (108 atoms): 12 to 27 s each on one H200.", "HSE06 search for a lower electronic state in our DFT code, 4 runs (108 atoms): 45 to 211 s each on one H200.", "r²SCAN+rVV10 search for a lower electronic state in our DFT code, 5 runs (108 atoms): 350 to 2,466 s each on 16 vCPUs (AMD EPYC, Intel Xeon).", "screened hybrid single point in our DFT code (108 atoms): 23 s on one H200.", "screened hybrid single point with a search for a lower electronic state in our DFT code, 4 runs (108 atoms): 52 to 119 s each on one H200.", "rev-vdW-DF2 single point in our DFT code (108 atoms): 30 s on 16 vCPUs (AMD EPYC).", "rev-vdW-DF2 relaxation with a search for a lower electronic state in our DFT code, 4 runs (108 atoms): 80 to 384 s each on 16 vCPUs (AMD EPYC, Intel Xeon).", "r²SCAN+rVV10 spin–orbit single point in our DFT code (108 atoms): 14 s on one H200.", "r²SCAN+rVV10 spin–orbit single point with a search for a lower electronic state in our DFT code, 4 runs (108 atoms): 18 to 51 s each on one H200."]}